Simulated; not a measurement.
{"formula": "CaPdIn", "space_group": "Pnma", "property": "plasma frequency and Fermi velocity", "method": {"name": "r²SCAN", "program": "The DFT code and BoltzTraP2 26.3.1", "known_error": "In our tests on 28 metals, its plasma frequencies missed the measured ones by 13% in the median and were mostly too high, most of all in the magnets Fe and FeSn, at 1.7 and 2.6 times the measured."}, "notes": ["BoltzTraP2 interpolated the bands from 2358 irreducible k-points. The sums over the Fermi surface are at 300 K, without spin–orbit coupling. The plasma frequency is Drude's, unscreened. All electrons are taken to have one mean free path λ, which isn't calculated. Correlations that make electrons heavier are left out."], "structure": {"cell": {"a": 7.314, "b": 4.393, "c": 8.45}, "sites": [["Ca", "4c", 0.0325, 0.25, 0.1785], ["Pd", "4c", 0.2696, 0.25, 0.8734], ["In", "4c", 0.1471, 0.25, 0.5622]], "relaxed_in": "r²SCAN", "starting_structure": "a calculated one from the Materials Project"}, "values": {"plasma_frequency_eV": 4.31, "rms_fermi_velocity_1e5_m_per_s": 6.05, "resistivity_times_mean_free_path_1e-16_ohm_m2": 17.0, "lowest_plasma_frequency_eV": 3.67, "highest_plasma_frequency_eV": 5.15, "resistivity_times_mean_free_path_along_best_axis_1e-16_ohm_m2": 11.7, "resistivity_times_mean_free_path_along_worst_axis_1e-16_ohm_m2": 24.7}, "ground_state": {"method": "r²SCAN", "program": "dft", "energy_above_hull_meV_per_atom": 0, "magnetic_order": "none"}, "notes_on_the_results": {"notes": ["The plasma frequency is 5.15 eV along b, 3.96 along a and 3.67 along c, with a root mean square of 4.31.", "The resistivity times λ is 11.7 × 10⁻¹⁶ Ω m² along b, 19.8 along a and 24.7 along c, with a harmonic mean of 17.0."]}, "run_times": {"this_property": ["r²SCAN single point with band energies, 10 runs (12 atoms, 168 k-points): from 7 s (bands at 60 k-points) to 80 s (bands at 1,179 k-points) on 16 vCPUs, summing to 6.0 min.", "BoltzTraP2, band interpolation and Boltzmann transport, 5 runs (12 atoms, 7 bands): from 5 s (60 irreducible k-points) to 31 s (2,358 irreducible k-points) on 4 vCPUs, summing to 57 s.", "Together these used 99 vCPU-minutes."]}}